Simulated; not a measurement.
{"formula": "HgZnS2", "space_group": "Pmn2_1", "property": "point defect", "of": {"defect": "Li on Hg's site"}, "method": {"name": "HSE06 supercell at one k-point, with the atoms held where r²SCAN left them after a search in PBEsol, and corrected for its size", "program": "VASP 6.6.1, with our DFT code for the band gap and the permittivities, and pydefect 0.10.1 for the correction"}, "notes": ["Charges from +1 to −1 were calculated, in a supercell of 48 atoms whose images lie 9.6 Å apart. There, at one mean-value k-point, away from Γ, VASP relaxed ten defect structures with PBEsol, and then, with r²SCAN, the best at each charge that the defect held. A relaxation stops, often at its first step in the second functional, once it is predicted to gain under 4 meV more in the first or 8 meV in the second, and that gain is counted. One that runs out of steps may have up to 50 meV left. The size correction (after Kumagai and Oba) uses a static permittivity of 12.1 to 14.9 by axis.", "Only the nearest neighbours are listed, so longer bonds may be left out.", "A shallow level's depth isn't the hybrid's own, since the model takes its mass and permittivity from the study in r²SCAN."], "caution": "Some of these results are doubtful; see the notes after them.", "structure": {"cell": {"a": 3.957, "b": 7.012, "c": 6.495}, "sites": [["Hg", "2a", 0, 0.1002, 0], ["Zn", "2a", 0, 0.4212, 0.4962], ["S", "2a", 0, 0.1066, 0.6062], ["S", "2a", 0, 0.4409, 0.1331]], "relaxed_in": "r²SCAN", "starting_structure": "a calculated one from the Alexandria database"}, "values": {"host_band_gap_eV": 1.49, "stable_charges": [0, -1], "transition_levels": [{"charges": "0/-1", "above_valence_band_eV": 0.03, "below_conduction_band_eV": 1.46, "kind": "shallow acceptor"}]}, "ground_state": {"method": "r²SCAN", "program": "our DFT code", "energy_above_hull_meV_per_atom": 39, "magnetic_order": "none"}, "notes_on_the_results": {"notes": ["VASP then ran HSE06 on two of the defect's structures and on the perfect cell, with the atoms held. Those are the states that were stable in r²SCAN or might become so, and the hybrid hasn't tested any other charge. The valence-band top is the perfect cell's highest level, moved by r²SCAN's step from its k-point to the true top, and the gap of 1.5 eV is HSE06's by our DFT code. These values leave out spin–orbit coupling, which hardly changes the ground state's gap.", "As the Fermi level rises through the gap, the defect's charge goes from 0 to −1. (0/−1) is shallow: no deeper state of its hole was found, and a hydrogen-like model with a calculated band mass of 0.41 free-electron masses binds it by roughly 0.03 eV. No positive state was found to be stable in the gap.", "Counting from the valence-band top, the study from r²SCAN's energies, in the same gap, has (0/−1) shallow, about 0.03 eV from the valence-band top by a hydrogen-like model.", "At a charge of −1, it has 4 S at 2.42 to 2.47 Å, where Hg had 4 S at 2.55 Å.", "In HSE06 some of the charge is in a band at a charge of 0, so that state is left out.", "These further numbers aren't settled. A state at a charge of 0 isn't counted, since some of the charge is in a band. If it is counted, then by HSE06's own states, at 0 and −1, (0/−1) lies 0.01 eV above the valence-band top. The energy of so spread a hole depends on the cell. At its one k-point, the perfect crystal's highest filled level lies 0.23 eV below the valence-band top, and the hole gains up to 0.12 eV by exchange with itself.", "The remaining notes are on the crystal's structure and ground state.", "Another structure of this formula, one built by analogy in space group P-4m2, lies 5 meV per atom below the crystal.", "Without spin–orbit coupling, a narrow gap in r²SCAN of a compound of Sb, Te, Hg or Tl can be too wide as well as too narrow."], "on_the_method": {"known_error": "Only two deep acceptors' levels were checked, which were 0.06 and 0.13 eV deeper than measured."}}, "run_times": {"this_property": ["Our DFT code, r²SCAN single point (8 atoms, 54 k-points): 9 s on 4 vCPUs (Intel Xeon).", "Our DFT code, HSE06 single point (8 atoms, 108 k-points): 96 s on 16 vCPUs (Intel Xeon).", "Our DFT code, r²SCAN single point with band energies (8 atoms, 108 k-points, bands at 4 k-points): 12 s on 4 vCPUs (Intel Xeon).", "Our DFT code, r²SCAN DFPT Γ-point phonons, permittivity and Born charges with their ground state (8 atoms, 128 k-points, further k-points of its own for the field's response): 47 s on 16 vCPUs (Intel Xeon).", "pydefect, finite-size charge corrections, 10 runs: 2 to 4 s each on 4 vCPUs, summing to 25 s.", "Its runs, timed or not, include those on the perfect crystal, and the semilocal search for the defect's structures."]}}